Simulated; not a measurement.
{"formula": "YSnF7", "space_group": "P2_1/c", "property": "point defect", "of": {"defect": "interstitial Sn"}, "method": {"name": "HSE06 supercell at one k-point, with the atoms held where r²SCAN left them after a search in PBEsol, and corrected for its size", "program": "VASP 6.6.1, with our DFT code for the band gap and the permittivities, and pydefect 0.10.1 for the correction"}, "notes": ["Charges from +4 to 0 were calculated, in a supercell of 72 atoms whose images lie 10.5 Å apart. There, at one mean-value k-point, away from Γ, VASP relaxed 19 defect structures with PBEsol, and then, with r²SCAN, the best at each charge that the defect held. A relaxation stops, often at its first step in the second functional, once it is predicted to gain under 4 meV more in the first or 8 meV in the second, and that gain is counted. One that runs out of steps may have up to 50 meV left. The size correction (after Kumagai and Oba) uses a static permittivity of 5.8 to 6.6 by axis.", "Only its likeliest places were calculated, so a lower one may have been missed. Only the nearest neighbours are listed, so longer bonds may be left out.", "The remaining notes are on the crystal's structure and ground state.", "The gap of a halide in r²SCAN is typically 25 to 35% too narrow, by our tests."], "caution": "Some of these results are doubtful; see the notes after them.", "structure": {"cell": {"a": 8.868, "b": 5.563, "c": 11.966, "beta": 117.62}, "sites": [["Y", "4e", 0.1866, 0.2416, 0.2654], ["Sn", "4e", 0.2719, 0.7433, 0.0431], ["F", "4e", 0.0226, 0.7415, 0.9462], ["F", "4e", 0.0327, 0.5864, 0.7332], ["F", "4e", 0.2558, 0.5448, 0.1741], ["F", "4e", 0.2723, 0.0252, 0.1426], ["F", "4e", 0.2782, 0.055, 0.4553], ["F", "4e", 0.2908, 0.5492, 0.4171], ["F", "4e", 0.479, 0.2268, 0.3605]], "relaxed_in": "r²SCAN", "starting_structure": "a calculated one from the Materials Project"}, "values": {"host_band_gap_eV": 7.67, "stable_charges": [4, 2, 0], "further_charges_may_be_stable": true, "transition_levels": [{"charges": "+4/+2", "above_valence_band_eV": 1.67, "below_conduction_band_eV": 6.0}, {"charges": "+2/0", "above_valence_band_eV": 5.0, "below_conduction_band_eV": 2.67}]}, "ground_state": {"method": "r²SCAN", "program": "our DFT code", "energy_above_hull_meV_per_atom": 0, "magnetic_order": "none"}, "notes_on_the_results": {"notes": ["VASP then ran HSE06 on five of the defect's structures and on the perfect cell, with the atoms held. Those are the states that were stable in r²SCAN or might become so, and the hybrid hasn't tested any other charge. The valence-band top is the perfect cell's highest level, moved by r²SCAN's step from its k-point to the true top, and the gap of 7.7 eV is HSE06's by our DFT code. These values leave out spin–orbit coupling, which hardly changes the ground state's gap.", "As the Fermi level rises through the gap, the defect's charge goes from +4 to +2, then 0. (+4/+2) lies 1.67 eV above the valence-band top and 6.00 eV below the conduction-band bottom. It takes more than one electron at once (negative U), and there the charge +3 lies 0.55 eV higher. (+2/0) lies 5.00 eV above the valence-band top and 2.67 eV below the conduction-band bottom. It takes more than one electron at once (negative U), and there the charge +1 lies 0.27 eV higher. No negative state was found to be stable in the gap.", "Counting from the valence-band top, the study from r²SCAN's energies, in the same gap, has (+4/+2) at 1.73 eV; (+2/0) at 4.96 eV.", "At a charge of +2, it has 10 F at 2.39 to 2.91 Å. At a charge of 0, it has 5 F at 2.15 to 2.51 Å, and one F atom has moved 1.3 Å away from it. At a charge of +4, it has 8 F at 2.00 to 2.30 Å, and one F atom has moved 1.1 Å towards it.", "No run was made at a negative charge, since the search stops where PBEsol shows no level of the defect's own for more electrons, so such a state isn't ruled out.", "In the study in r²SCAN, the last hole at a charge of +4 is bound hardly more deeply, if at all, than one that traps itself in the perfect crystal, which gains 1.95 eV with its self-interaction avoided. So it may belong or pass to the host, and that charge may not be stable. HSE06 often makes so wide a gap too narrow, by a few tenths of an eV or, in the widest, by over 2 eV, so levels may lie further from one edge or both than is given, and one just inside the true gap may be missed."], "on_the_method": {"known_error": "This sort of defect wasn't checked systematically, but donors' levels deeper than 0.1 eV were 0.3 eV from measured ones on average, and anion vacancies' 0.5 eV."}}, "run_times": {"this_property": ["Our DFT code, r²SCAN single point (36 atoms, 24 k-points): 19 s on 4 vCPUs (Intel Xeon).", "Our DFT code, HSE06 single point (36 atoms, 12 k-points): 1.7 min on 16 vCPUs (Intel Xeon).", "Our DFT code, r²SCAN single point with band energies (36 atoms, 48 k-points, bands at 4 k-points): 18 s on 16 vCPUs (Intel Xeon).", "Our DFT code, r²SCAN DFPT Γ-point phonons, permittivity and Born charges with their ground state (36 atoms, 24 k-points, further k-points of its own for the field's response): 2.0 min on 16 vCPUs (AMD EPYC).", "pydefect, finite-size charge corrections, 22 runs: 2 to 3 s each on 4 vCPUs (AMD EPYC), summing to 51 s.", "Its runs, timed or not, include those on the perfect crystal, and the semilocal search for the defect's structures."]}}